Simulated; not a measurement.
{"formula": "Ba2ErCl7", "space_group": "P2_1/c", "property": "refractive index and optical absorption", "method": {"name": "r²SCAN+rVV10 by independent particles, moved to HSE06's gap, without excitons, local fields, phonons or spin–orbit coupling", "program": "our DFT code", "known_error": "We have no test with 4f electrons held in the core, and in our tests on 54 other crystals with direct gaps over 1.2 eV, it missed the refractive index measured below the gap by 3% on average."}, "notes": ["The 4f electrons of Er are held in the core, so every transition from or to them is missing, and the real crystal can absorb light below these onsets.", "The onsets rest on HSE06's gap, which is too narrow in such halides, and leave out excitons, which lower a real edge and so take back part of that error. In our tests on five, that gap lay from 1.5 eV under the measured edge of absorption to 0.3 above it.", "Coordinates of k are in the reciprocal axes of the conventional cell.", "The remaining notes are on the crystal's structure and ground state.", "Er is calculated as trivalent, with its 4f electrons held in the core, so their moment and levels are left out. Its PAW file is pslibrary's, regenerated with an added f projector that was set by agreement with VASP.", "The gap in r²SCAN+rVV10 is usually too narrow, but the 4f levels that are left out, above all Pr's and Tb's, can really lie inside a wide gap, and make the real one narrower still."], "caution": "The crystal's structure or ground state is in some doubt; see the notes after the results.", "values": {"refractive_index_at_long_wavelengths": 1.8, "electronic_permittivity": 3.23, "refractive_index_at_589_nm": 1.82, "refractive_index_at_589_nm_by_polarisation": {"at 20° from a": 1.81, "along b": 1.83, "at 21° from c": 1.83}, "birefringence_at_long_wavelengths": 0.017, "birefringence_at_589_nm": 0.019, "abbe_number": 45, "onset_of_direct_absorption_at_1_per_μm_eV": 6.39, "onset_above_band_gap_eV": 0.07, "onset_of_direct_absorption_at_10_per_μm_eV": 6.76, "direct_absorption_at_589_nm_per_μm": 0, "efficiency_of_an_ideal_solar_cell_0.5_μm_thick_by_direct_absorption_percent": 0.0}, "structure": {"cell": {"a": 6.74, "b": 15.465, "c": 10.463, "beta": 90.56}, "sites": [["Ba", "4e", 0.2363, 0.0611, 0.3238], ["Ba", "4e", 0.2366, 0.7201, 0.4506], ["Er", "4e", 0.283, 0.1268, 0.782], ["Cl", "4e", 0.0116, 0.2429, 0.3022], ["Cl", "4e", 0.0131, 0.105, 0.586], ["Cl", "4e", 0.2094, 0.5408, 0.2861], ["Cl", "4e", 0.2114, 0.1396, 0.0296], ["Cl", "4e", 0.3678, 0.5701, 0.6225], ["Cl", "4e", 0.5001, 0.2284, 0.2961], ["Cl", "4e", 0.4977, 0.6044, 0.9287]], "relaxed_in": "r²SCAN+rVV10", "starting_structure": "a measured one from the Crystallography Open Database"}, "ground_state": {"method": "r²SCAN+rVV10", "program": "our DFT code", "energy_above_hull_meV_per_atom": 0, "magnetic_order_without_4f_moments": "none"}, "notes_on_the_results": {"notes": ["Every transition is moved up by 0.93 eV, which makes the least direct gap 6.39 eV, as in HSE06. The band gap in HSE06 is 6.32 eV, and without phonons nothing is absorbed between the two.", "The transition across r²SCAN+rVV10's least direct gap, at a point near k = (0.39, 0.06, −0.15), is weak: its Kane energy 2|p|²/m is 0.24 eV, as a mean over polarisations. That is summed over the 2 transitions within about 0.03 eV of the lowest. The first transition at that point whose mean Kane energy is 1 eV or more lies 0.81 eV higher.", "The polarisations' onsets lie close together: their spread, from where one reaches 1 per μm to where all do, is 0.05 eV.", "Up to 13 eV, the mean ε₂, smoothed by 0.1 eV, has a peak of 6.0 at 8.7 eV.", "The remaining notes are on the crystal's structure and ground state.", "Learned potentials relaxed some other structures of this formula and put them higher, and DFT didn't calculate them, so one may still be lower."]}, "run_times": {"this_property": ["Our DFT code, HSE06 single point with band energies (40 atoms, 6 k-points, bands at 7 k-points): 8.7 min on 32 vCPUs (AMD EPYC).", "Our DFT code, r²SCAN+rVV10 single point with independent-particle optics (40 atoms, 24 k-points, 414 bands, k·p interpolation between the k-points): 1.9 min on 16 vCPUs (AMD EPYC).", "Our DFT code, r²SCAN+rVV10 single point with independent-particle optics (40 atoms, 24 k-points, 1 k-point for the optics, 168 empty bands): 80 s on 16 vCPUs (AMD EPYC).", "Together these used 5.5 vCPU-hours."]}}